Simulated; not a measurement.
{"formula": "Si2SeS3", "space_group": "Cm", "property": "point defect", "of": {"defect": "P on Si's site"}, "method": {"name": "r²SCAN+rVV10 supercell at one k-point, searched from several starting structures in PBEsol, corrected for its size, and set against HSE06's band edges", "program": "VASP 6.6.1, with our DFT code for the band edges and the permittivity, and pydefect 0.10.1 for the correction", "known_error": "Twenty donors' levels were 0.15 eV from measured ones on average, but the seven deeper than 0.1 eV were 0.4 off and the worst 1.4; formation energies were 0.5 eV off for Schottky and Frenkel pairs, nearly all in halides, and a like calculation of neutral oxygen vacancies was 0.8 eV off."}, "notes": ["Charges from +1 to −1 were calculated, in a supercell of 48 atoms whose images lie 11.2 Å apart. There, at one mean-value k-point, away from Γ, VASP relaxed twelve defect structures with PBEsol, and then, with r²SCAN+rVV10, the best at each charge that the defect held. A relaxation stops, often at its first step in the second functional, once it is predicted to gain under 4 meV more in the first or 8 meV in the second, and that gain is counted. One that runs out of steps may have up to 50 meV left. The size correction (after Kumagai and Oba) uses a static permittivity of 3.7 to 8.0 by axis.", "The remaining notes are on the crystal's structure and ground state.", "The gap in r²SCAN+rVV10 is typically 20 to 30% too narrow, by our tests."], "caution": "Some of these results are doubtful; see the notes after them.", "structure": {"cell": {"a": 11.173, "b": 5.597, "c": 5.618, "beta": 119.97}, "sites": [["Si", "4b", 0, 0.2472, 0], ["Se", "2a", 0.3722, 0, 0.6461], ["S", "2a", 0.1181, 0, 0.9115], ["S", "2a", 0.6164, 0, 0.3186], ["S", "2a", 0.8865, 0, 0.1012]], "relaxed_in": "r²SCAN+rVV10", "starting_structure": "a calculated one from the Open Quantum Materials Database"}, "values": {"host_band_gap_eV": 3.49, "stable_charges": [1, 0, -1], "transition_levels": [{"charges": "+1/0", "above_valence_band_eV": 1.72, "below_conduction_band_eV": 1.77}, {"charges": "0/-1", "above_valence_band_eV": 2.19, "below_conduction_band_eV": 1.3}], "formation_energy_with_fermi_level_at_valence_band_top_eV": {"+1": -0.4, "0": 1.32, "-1": 3.5}, "formation_energy_with_fermi_level_in_mid_gap_eV": 1.32, "growth_for_these_energies": {"favours_the_defect": "most", "chemical_potentials_from_elements_at_0_K_eV": {"P": -0.16, "Si": -1.5}, "in_equilibrium_with": ["the phases into which the crystal would decompose, in its place", "solid SiSe₂ (structure by analogy)", "solid P₂Se₇ (structure by analogy)", "solid P₂Se₃ (structure by analogy)"]}, "unpaired_electrons": {"+1": 0, "0": 1, "-1": 0}, "capture_of_a_carrier": {"charge_before": 1, "captures": "electron", "zero_phonon_line_eV": 1.77, "relaxation_energy_eV": 0.59, "mean_phonon_energy_meV": 35, "huang_rhys_factor": 16.7, "classical_barrier_to_nonradiative_capture_eV": 0.6, "emission_peak_if_radiative_eV": 1.18, "emission_width_at_300_K_eV": 0.44}}, "ground_state": {"method": "r²SCAN+rVV10", "program": "our DFT code", "energy_above_hull_meV_per_atom": 13, "magnetic_order": "none"}, "notes_on_the_results": {"notes": ["Aligned by the mean electrostatic potential, HSE06's valence-band top lies 0.41 eV below r²SCAN+rVV10's, and its conduction-band bottom 0.29 eV above r²SCAN+rVV10's, whose gap is 2.79 eV with the supercell's settings. Unless it is said below, a deep level stays put while those edges move, so its depth changes by that edge's shift.", "At a charge of +1, it has 3 S at 2.06 Å and 1 Se at 2.22 Å, where Si had 3 S at 2.14 Å and 1 Se at 2.27 Å. At a charge of 0, with one unpaired electron and 81% of the atoms' spin on one Se, one P and one S, it has 3 S at 2.13 to 2.20 Å and 1 Se at 2.46 Å, where Si had 3 S at 2.14 Å and 1 Se at 2.27 Å, and lies 0.3 Å off the site. At a charge of −1, it has 2 S at 2.14 to 2.32 Å and 1 Se at 2.35 Å, where Si had 3 S at 2.14 Å and 1 Se at 2.27 Å (of which 1 S is now 2.68 Å away), and lies 0.9 Å off the site, and 3 S atoms have moved 0.6 to 0.8 Å off their sites.", "These energies put the crystal 13 meV per atom above its competing phases of other formulas, which is within the functional's error, so it is taken as level with them, which narrows the chemical potentials' range or fixes them.", "At a charge of +1 the defect can capture an electron from the conduction-band bottom, which frees 1.77 eV. The atoms then move, by 5.0 amu^½ Å in mass-weighted distance, and give 0.59 eV to phonons, so the emission peaks at 1.18 eV. Of that relaxation, 0.09 eV is the correction for the cell's size, mostly for the ions' polarisation beyond it. The motion and its forces are only those within the cell. By the forces that set off that motion, the phonons' mean energy is 35 meV, and so the Huang–Rhys factor is 17. That makes the band 0.34 eV wide at half its height in the cold, and 0.44 eV at 300 K. The two states' parabolas cross 0.60 eV up, which is the classical barrier to capture without light. Any error in HSE06's gap passes into these energies. Stiff modes rule the phonons' mean energy, so the Huang–Rhys factor is a lower bound. In our tests in GaN, this method's emission peaks were 0.15 to 0.9 eV too low.", "With the Fermi level less than 0.40 eV above the valence-band top its energy is below zero, so it would form until it had pushed the Fermi level back.", "Only the nearest neighbours are listed, so longer bonds may be left out. HSE06 often makes so wide a gap too narrow, by a few tenths of an eV or, in the widest, by over 2 eV, so levels may lie further from one edge or both than is given, and one just inside the true gap may be missed. The edges' error also passes into the formation energies of charged states, and of those with a shallow or localised carrier."]}, "run_times": {"this_property": ["Our DFT code, r²SCAN single point, 2 runs (6 atoms): 8 s (4×4×4 k-mesh) and 14 s (245 k-points) on 4 vCPUs (AMD EPYC).", "Our DFT code, r²SCAN single point with band energies, 4 runs (6 atoms): from 8 s (4×4×4 k-mesh, bands at 10 k-points) to 18 s (4×4×4 k-mesh, bands at 132 k-points) on 4 vCPUs (AMD EPYC), summing to 46 s.", "Our DFT code, HSE06 single point with band energies (6 atoms, 4×4×4 k-mesh, bands at 2 k-points): 34 s on 16 vCPUs (AMD EPYC).", "Our DFT code, r²SCAN DFPT Γ-point phonons, permittivity and Born charges with their ground state (6 atoms, 4×4×4 k-mesh, further k-points of its own for the field's response): 16 s on 16 vCPUs (AMD EPYC).", "pydefect, finite-size charge corrections, 12 runs: 2 to 3 s each on 4 vCPUs, summing to 27 s.", "Its runs, timed or not, include those on the perfect crystal, and any on an element, but not those behind its hull of competing phases."]}}